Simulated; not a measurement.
{"molecule": "RuOI2", "what": "How diiodooxoruthenium ionises, takes up an electron and breaks into ions, in the gas", "formula": "I2ORu", "about": "Each species is calculated as one molecule in vacuum, in its lowest form found. Molecules are chosen to fill series, and some have never been made.", "series": ["The ions of MOI2, in the gas", "The ions of Ru(O)X2, in the gas", "The ions of RuOₙI2, in the gas", "The ions of RuOIₙ, in the gas", "Ions by the loss of O from MOI2, in the gas", "Ions by the loss of O from Ru(O)X2, in the gas", "Ions by the loss of O from RuOIₙ, in the gas", "Ions by the loss of I from MOI2, in the gas", "Ions by the loss of X from Ru(O)X2, in the gas", "Ions by the loss of I from RuOₙI2, in the gas"], "method": {"program": "PySCF 2.15.1, with density fitting. Our own code converges most of its orbitals, by direct minimisation, moves the atoms, and does some of its sums in a faster order.", "structures": "Relaxed in ωB97X-D3(BJ) and def2-TZVP (def2-SVP on C and H past 12 atoms), with core potentials beyond Kr, and with diffuse s and p functions for an anion. Differences of its forces gave the harmonic vibrations. Hirshfeld's charges and spins rest on spherical, spin-restricted Hartree–Fock atoms in their ground configurations, with fractional fillings.", "search": "A neutral's shapes, conformers and spins were searched with the learned potential OrbMol-v2, and then with DFT. Each ion was relaxed in its likely spins, first in def2-SVP, from the neutral's structure, from forms that the potential proposed and, with up to 8 atoms, from stretched and bent ones. It's the lowest form that any start reached, even if its bonds changed. Other isomers weren't searched for, and may lie lower.", "energies": "Differences of single points on those structures, with all electrons and scalar relativity (X2C), in x2c-TZVPPall with diffuse s, p and d functions (on H, x2c-TZVPall with a diffuse s). Each electronic state is the lowest found in ωB97X-D3(BJ), and the other methods start from it. Open shells are unrestricted, and so is a singlet where that was found to lower it. The main method is ωB97M-V, whose VV10 term is added after convergence, and B2GP-PLYP is a double hybrid. Each species has the spin that is lowest in ωB97M-V, unless all three other functionals put another lower. PBE0, and r²SCAN more so, tend to spread a hole or an extra electron too widely, which makes such ions too stable. An anion counts only if it holds its electron, in ωB97M-V and at its own structure, since the energy of one that doesn't depends on the basis.", "CCSD(T)": "On BHandHLYP's determinant of the same state, in x2c-QZVPPall with diffuse s to f functions (on H, x2c-TZVPPall with diffuse s and p). The empty orbitals are cut to the natural ones with fillings over about 10⁻⁴, and MP2 adds the rest. The valence is correlated, with the outer core of groups 1 to 12 and the filled d shell of groups 13 and 14. It isn't extrapolated to a complete basis.", "shared_terms": "Every method's value includes the same spin–orbit shift, from two-component X2C with Boettger's screening, in a split-valence basis, with 30% exact and 70% non-collinear Slater exchange, whose spin part is scaled where a transition metal's spin would otherwise change. In tests that scaling itself lowered a state by up to 0.14 eV (2% of an ionisation energy), and which states had it isn't recorded. The shift can also miss much of a degenerate level's lowering, which matters most in small radicals of heavy metals. Adiabatic values and thresholds are for 0 K, with the same unscaled zero-point energies. Vertical ones have none. An affinity is positive where the anion lies below the neutral.", "neutrals_whose_search_was_refined_in_PBE0-D3(BJ)_in_dft": ["RuI2"]}, "checks_against_measurements": ["On 24 measured vertical ionisation energies of transition metals' compounds (d⁰ and d¹⁰ halides and oxides, metallocenes and two carbonyls), ωB97M-V is off by a mean of 0.22 eV (2.3%), which passes the limit of 5% that was set beforehand, as do its trends. It had no case like this one, so this counts as unchecked.", "On 23 measured adiabatic ionisation energies of transition metals' compounds (small oxides, carbonyls, Cp compounds and three monofluorides), ωB97M-V is off by a mean of 0.22 eV (2.9%), which passes the limit of 5% that was set beforehand, as do its trends. It had no case like this one, so this counts as unchecked.", "On 36 measured adiabatic electron affinities of transition metals' compounds (mostly oxides and carbonyls, with only two halides), ωB97M-V is off by a mean of 0.20 eV (9.8%), which passes the limit of 12% that was set beforehand, as do its trends. It had no case like this one, so this counts as unchecked.", "On 14 measured vertical detachment energies (two thirds of them of metal halides' closed-shell anions), ωB97M-V is off by a mean of 0.13 eV (2.7%), but that is too few to judge. It gave no value for 1 more. Its mean signed error is -2.0%, and its largest is 0.22 eV. Its differences between related molecules are 17% off, and 5 of the 5 that are clearly not zero have the right sign. The other methods' mean errors are PBE0-D3(BJ) 11.1% on 14, r²SCAN-D4 15.0% on 14, B2GP-PLYP-D3(BJ) 5.4% on 14, CCSD(T) 1.2% on 14.", "On 16 measured thresholds of dissociative ionisation (of halomethanes, three hydrides and three carbonyls), ωB97M-V is off by a mean of 0.25 eV (2.1%), which passes the limit of 3% that was set beforehand, as do its trends. It had no case like this one, so this counts as unchecked.", "Vertical affinities and the other thresholds have no check of their own."], "check_of_the_search": "120 of these molecules, of up to 25 atoms, were drawn at random and calculated again from other starts, with twice the search. Of 63 main-group ones, 59 kept their ionisation energies and adiabatic affinity within 0.05 eV (about 0.5% of an ionisation energy), and in 1 a value changed by over 0.2 eV or only one search found the ion. Of 57 with a transition metal, 54 kept their ionisation energies and adiabatic affinity within 0.05 eV (about 0.5% of an ionisation energy), and in none a value changed by over 0.2 eV or only one search found the ion.", "check_in_a_second_code": "Psi4 1.11 repeated ωB97M-V's single points for 56 small molecules drawn at random, from its own first guess and with no search for the electronic state. Of 99 adiabatic ionisation energies and affinities, 88 agree within 0.02 eV (about 0.2% of an ionisation energy, or 1% of an affinity), and 9 differ by over 0.1 eV. In 8 of those Psi4's total energies are the higher, as they would be if it stopped in a higher state. The median difference is 0.3 meV. ", "doubts": ["ωB97X-D3(BJ)'s bonds from iodine to heavy atoms are often 1 to 2% shorter than PBE0-D3(BJ)'s, and probably too short and stiff. We estimate that this lowers every method's vertical affinity and detachment energy by about 0.05 eV for each iodine, and by up to 0.3 eV (10 to 17%) in SnI4.", "Some of these results are doubtful; see the notes after them."], "ionisation": {"vertical_ionisation_energy": {"eV": {"ωB97M-V": 9.04, "PBE0-D3(BJ)": 8.75, "r²SCAN-D4": 8.47, "B2GP-PLYP-D3(BJ)": 8.57, "CCSD(T)": 8.73}, "agreement": "They agree on its sign, and span 0.57 eV (6% of ωB97M-V's).", "of_which_eV": {"spin–orbit": -0.08}}, "adiabatic_ionisation_energy": {"eV": {"ωB97M-V": 9.05, "PBE0-D3(BJ)": 8.78, "r²SCAN-D4": 8.53, "B2GP-PLYP-D3(BJ)": 8.56, "CCSD(T)": 8.78}, "agreement": "They agree on its sign, and span 0.52 eV (6% of ωB97M-V's).", "of_which_eV": {"zero-point": 0.01, "spin–orbit": -0.06}}, "the_ion's_relaxation_from_the_neutral's_structure_in_ωB97M-V_eV": -0.01, "the_orbital_that_is_emptied_in_ωB97M-V": {"percent_on": {"I 5p": 68, "Ru 4d": 32}, "rms_radius_Å": 2.3, "without_that_electron_it_is_a": "doublet"}}, "attachment": {"vertical_electron_affinity": {"eV": {"ωB97M-V": 3.01, "PBE0-D3(BJ)": 2.81, "r²SCAN-D4": 2.57, "B2GP-PLYP-D3(BJ)": 2.49, "CCSD(T)": 2.68}, "agreement": "They agree on its sign, and span 0.52 eV (17% of ωB97M-V's).", "of_which_eV": {"spin–orbit": -0.05}}, "adiabatic_electron_affinity": {"eV": {"ωB97M-V": 3.31, "PBE0-D3(BJ)": 3.08, "r²SCAN-D4": 2.89, "B2GP-PLYP-D3(BJ)": 2.83, "CCSD(T)": 3.03}, "agreement": "They agree on its sign, and span 0.48 eV (15% of ωB97M-V's).", "of_which_eV": {"zero-point": 0.01, "spin–orbit": -0.04}}, "anion's_vertical_detachment_energy": {"eV": {"ωB97M-V": 3.41, "PBE0-D3(BJ)": 3.15, "r²SCAN-D4": 2.87, "B2GP-PLYP-D3(BJ)": 3.02, "CCSD(T)": 3.12}, "agreement": "They agree on its sign, and span 0.54 eV (16% of ωB97M-V's).", "of_which_eV": {"spin–orbit": -0.06}}, "the_ion's_relaxation_from_the_neutral's_structure_in_ωB97M-V_eV": -0.28, "the_extra_electron's_orbital_in_the_relaxed_anion_in_ωB97M-V": {"percent_on": {"Ru 4d": 64, "O 2p": 26, "I 5p": 6}, "rms_radius_Å": 1.5, "note": "One of the two states is a broken-symmetry singlet, which can make this orbital too local.", "without_that_electron_it_is_a": "singlet"}}, "breaking": {"a_threshold_is": "The least energy that an electron has to bring, for two parts at rest in their lowest forms. An ion can appear later than that, since no barrier or rate of breaking is calculated, and attachment happens only at the molecule's resonances, which aren't calculated either. A negative threshold means that the step gives out energy. To break a bond into neutrals or an ion pair, an electron usually has to excite the molecule first, which can take several eV more than the energy given. Only the breaks that are listed were calculated, and another, such as one within a ligand or the loss of H2 or HX, may need less.", "breaks": [{"parts": [{"species": "RuI2", "name": "ruthenium diiodide", "spins": {"RuI2": "quintet", "RuI2⁺": "sextet", "RuI2⁻": "quartet"}, "in_ωB97M-V_eV": {"adiabatic ionisation energy": 9.08, "adiabatic electron affinity": 3.15}}, {"species": "O", "name": "oxygen atom", "spins": {"O": "triplet", "O⁺": "quartet", "O⁻": "doublet"}, "in_ωB97M-V_eV": {"adiabatic ionisation energy": 13.79, "adiabatic electron affinity": 1.47}}], "thresholds": [{"bond dissociation energy at 0 K": "RuOI2 → RuI2 + O", "eV": {"ωB97M-V": 4.18, "PBE0-D3(BJ)": 4.22, "r²SCAN-D4": 4.76, "B2GP-PLYP-D3(BJ)": 5.03, "CCSD(T)": 4.65}, "agreement": "They agree on its sign, and span 0.85 eV (20% of ωB97M-V's).", "of_which_eV": {"zero-point": -0.09, "spin–orbit": 0.02}}, {"dissociative ionisation": "e⁻ + RuOI2 → RuI2⁺ + O + 2 e⁻", "eV": {"ωB97M-V": 13.26, "PBE0-D3(BJ)": 12.95, "r²SCAN-D4": 13.27, "B2GP-PLYP-D3(BJ)": 13.62, "CCSD(T)": 13.39}, "agreement": "They agree on its sign, and span 0.67 eV (5% of ωB97M-V's).", "of_which_eV": {"zero-point": -0.09, "spin–orbit": -0.05}, "dissociation_energy_of_RuOI2⁺_into_these_in_ωB97M-V_eV": 4.2}, {"dissociative ionisation": "e⁻ + RuOI2 → RuI2 + O⁺ + 2 e⁻", "eV": {"ωB97M-V": 17.97, "PBE0-D3(BJ)": 18.05, "r²SCAN-D4": 18.45, "B2GP-PLYP-D3(BJ)": 18.68, "CCSD(T)": 18.15}, "agreement": "They agree on its sign, and span 0.71 eV (4% of ωB97M-V's).", "of_which_eV": {"zero-point": -0.09, "spin–orbit": 0.02}, "dissociation_energy_of_RuOI2⁺_into_these_in_ωB97M-V_eV": 8.91}, {"dissociative attachment": "e⁻ + RuOI2 → RuI2⁻ + O", "eV": {"ωB97M-V": 1.03, "PBE0-D3(BJ)": 1.42, "r²SCAN-D4": 2.03, "B2GP-PLYP-D3(BJ)": 2.05, "CCSD(T)": 1.67}, "agreement": "They agree on its sign, and span 1.02 eV (99% of ωB97M-V's).", "of_which_eV": {"zero-point": -0.09, "spin–orbit": 0.02}, "dissociation_energy_of_RuOI2⁻_into_these_in_ωB97M-V_eV": 4.34}, {"dissociative attachment": "e⁻ + RuOI2 → RuI2 + O⁻", "eV": {"ωB97M-V": 2.71, "PBE0-D3(BJ)": 2.85, "r²SCAN-D4": 3.27, "B2GP-PLYP-D3(BJ)": 3.65, "CCSD(T)": 3.25}, "agreement": "They agree on its sign, and span 0.94 eV (35% of ωB97M-V's).", "of_which_eV": {"zero-point": -0.09, "spin–orbit": 0.02}, "dissociation_energy_of_RuOI2⁻_into_these_in_ωB97M-V_eV": 6.02}, {"ion pair": "e⁻ + RuOI2 → RuI2⁺ + O⁻ + e⁻", "eV": {"ωB97M-V": 11.79, "PBE0-D3(BJ)": 11.59, "r²SCAN-D4": 11.78, "B2GP-PLYP-D3(BJ)": 12.25, "CCSD(T)": 12.0}, "agreement": "They agree on its sign, and span 0.66 eV (6% of ωB97M-V's).", "of_which_eV": {"zero-point": -0.09, "spin–orbit": -0.05}}]}, {"parts": [{"species": "RuOI", "name": "iodooxoruthenium", "spins": {"RuOI": "quartet", "RuOI⁺": "singlet", "RuOI⁻": "quintet"}, "in_ωB97M-V_eV": {"adiabatic ionisation energy": 8.93, "adiabatic electron affinity": 2.66}}, {"species": "I", "name": "iodine atom", "spins": {"I": "doublet", "I⁺": "triplet", "I⁻": "singlet"}, "in_ωB97M-V_eV": {"adiabatic ionisation energy": 10.32, "adiabatic electron affinity": 2.92}}], "thresholds": [{"bond dissociation energy at 0 K": "RuOI2 → RuOI + I", "eV": {"ωB97M-V": 2.25, "PBE0-D3(BJ)": 2.42, "r²SCAN-D4": 2.54, "B2GP-PLYP-D3(BJ)": 2.84, "CCSD(T)": 2.6}, "agreement": "They agree on its sign, and span 0.59 eV (26% of ωB97M-V's).", "of_which_eV": {"zero-point": -0.04, "spin–orbit": -0.28}}, {"dissociative ionisation": "e⁻ + RuOI2 → RuOI⁺ + I + 2 e⁻", "eV": {"ωB97M-V": 11.17, "PBE0-D3(BJ)": 11.37, "r²SCAN-D4": 11.45, "B2GP-PLYP-D3(BJ)": 11.61, "CCSD(T)": 11.36}, "agreement": "They agree on its sign, and span 0.44 eV (4% of ωB97M-V's).", "of_which_eV": {"zero-point": -0.03, "spin–orbit": -0.28}, "dissociation_energy_of_RuOI2⁺_into_these_in_ωB97M-V_eV": 2.12}, {"dissociative ionisation": "e⁻ + RuOI2 → RuOI + I⁺ + 2 e⁻", "eV": {"ωB97M-V": 12.57, "PBE0-D3(BJ)": 12.78, "r²SCAN-D4": 12.93, "B2GP-PLYP-D3(BJ)": 13.1, "CCSD(T)": 12.86}, "agreement": "They agree on its sign, and span 0.53 eV (4% of ωB97M-V's).", "of_which_eV": {"zero-point": -0.04, "spin–orbit": -0.49}, "dissociation_energy_of_RuOI2⁺_into_these_in_ωB97M-V_eV": 3.52}, {"dissociative attachment": "e⁻ + RuOI2 → RuOI⁻ + I", "eV": {"ωB97M-V": -0.41, "PBE0-D3(BJ)": -0.13, "r²SCAN-D4": 0.1, "B2GP-PLYP-D3(BJ)": 0.38, "CCSD(T)": 0.01}, "agreement": "They disagree on its sign, and span 0.79 eV (193% of ωB97M-V's).", "of_which_eV": {"zero-point": -0.05, "spin–orbit": -0.27}, "dissociation_energy_of_RuOI2⁻_into_these_in_ωB97M-V_eV": 2.9}, {"dissociative attachment": "e⁻ + RuOI2 → RuOI + I⁻", "eV": {"ωB97M-V": -0.68, "PBE0-D3(BJ)": -0.55, "r²SCAN-D4": -0.46, "B2GP-PLYP-D3(BJ)": -0.08, "CCSD(T)": -0.33}, "agreement": "They agree on its sign, and span 0.60 eV (88% of ωB97M-V's).", "of_which_eV": {"zero-point": -0.04, "spin–orbit": 0.02}, "dissociation_energy_of_RuOI2⁻_into_these_in_ωB97M-V_eV": 2.63}, {"ion pair": "e⁻ + RuOI2 → RuOI⁺ + I⁻ + e⁻", "eV": {"ωB97M-V": 8.25, "PBE0-D3(BJ)": 8.41, "r²SCAN-D4": 8.44, "B2GP-PLYP-D3(BJ)": 8.7, "CCSD(T)": 8.42}, "agreement": "They agree on its sign, and span 0.45 eV (5% of ωB97M-V's).", "of_which_eV": {"zero-point": -0.03, "spin–orbit": 0.03}}]}], "notes": ["In ωB97M-V the lowest dissociative ionisation here is e⁻ + RuOI2 → RuOI⁺ + I + 2 e⁻, at 11.17 eV. It's the lowest in the other methods too.", "In ωB97M-V the lowest dissociative attachment here is e⁻ + RuOI2 → RuOI + I⁻, at -0.68 eV. It's the lowest in the other methods too."]}, "structures": [{"species": "RuOI2", "spin": "singlet", "spins_relaxed": ["singlet", "triplet", "quintet"], "electronic_energies_of_other_low_spins_over_this_one_eV": {"triplet": {"ωB97M-V": 0.17, "PBE0-D3(BJ)": 0.07, "r²SCAN-D4": -0.02, "B2GP-PLYP-D3(BJ)": 0.27}}, "starts_relaxed": {"by the learned potential": 54, "by DFT": 15}, "in_ωB97X-D3(BJ)": {"parts": [{"part": "Ru", "count": 1, "Hirshfeld_charge_e": 0.41}, {"part": "O", "count": 1, "distances_Å": {"Ru–O": 1.59}, "Hirshfeld_charge_e": -0.18}, {"part": "I", "count": 1, "distances_Å": {"Ru–I": 2.492}, "Hirshfeld_charge_e": -0.11}, {"part": "I", "count": 1, "distances_Å": {"Ru–I": 2.492}, "Hirshfeld_charge_e": -0.11}], "angles_degrees": {"I–Ru–I": [112], "I–Ru–O": [124]}, "zero_point_energy_eV": 0.122, "harmonic_wavenumbers_cm⁻¹": "59 111 177 230 299 1090", "atoms_Å": "Ru 0.000 0.000 0.000; O -0.499 0.421 -1.449; I -1.443 0.003 2.031; I 2.323 -0.739 0.517"}}, {"species": "RuOI2⁺", "spin": "doublet", "⟨S²⟩_in_ωB97M-V": 0.82, "spins_relaxed": ["doublet", "quartet"], "electronic_energies_of_other_low_spins_over_this_one_eV": {"quartet": {"ωB97M-V": 0.29, "PBE0-D3(BJ)": 0.2, "r²SCAN-D4": 0.17, "B2GP-PLYP-D3(BJ)": 0.45}}, "starts_relaxed": {"by the learned potential": 40, "by DFT": 17}, "in_ωB97X-D3(BJ)": {"parts": [{"part": "Ru", "count": 1, "Hirshfeld_charge_e": 0.55, "Hirshfeld_spin": 0.37}, {"part": "O", "count": 1, "distances_Å": {"Ru–O": 1.584}, "Hirshfeld_charge_e": -0.08, "Hirshfeld_spin": -0.12}, {"part": "I", "count": 2, "distances_Å": {"Ru–I": 2.425}, "Hirshfeld_charge_e": 0.27, "Hirshfeld_spin": 0.38}], "angles_degrees": {"I–Ru–I": [113], "I–Ru–O": [124]}, "zero_point_energy_eV": 0.128, "harmonic_wavenumbers_cm⁻¹": "65 85 185 252 337 1146", "atoms_Å": "Ru 0.000 0.000 0.000; O -0.517 0.432 -1.434; I -1.390 -0.011 1.987; I 2.272 -0.720 0.450"}}, {"species": "RuOI2⁻", "spin": "doublet", "⟨S²⟩_in_ωB97M-V": 0.75, "spins_relaxed": ["doublet", "quartet", "sextet"], "electronic_energies_of_other_low_spins_over_this_one_eV": {"quartet": {"ωB97M-V": 0.31, "PBE0-D3(BJ)": 0.22, "r²SCAN-D4": 0.09, "B2GP-PLYP-D3(BJ)": 0.33}}, "starts_relaxed": {"by the learned potential": 60, "by DFT": 18}, "in_ωB97X-D3(BJ)": {"parts": [{"part": "Ru", "count": 1, "Hirshfeld_charge_e": 0.16, "Hirshfeld_spin": 0.71}, {"part": "O", "count": 1, "distances_Å": {"Ru–O": 1.635}, "Hirshfeld_charge_e": -0.36, "Hirshfeld_spin": 0.24}, {"part": "I", "count": 2, "distances_Å": {"Ru–I": 2.583}, "Hirshfeld_charge_e": -0.4, "Hirshfeld_spin": 0.02}], "angles_degrees": {"I–Ru–I": [120], "I–Ru–O": [120]}, "zero_point_energy_eV": 0.112, "harmonic_wavenumbers_cm⁻¹": "49 78 157 182 274 1064", "atoms_Å": "Ru 0.000 0.000 0.000; O -0.543 0.443 -1.477; I -1.590 0.043 2.035; I 2.454 -0.743 0.312"}}], "notes_on_the_results": {"doubts": ["ωB97M-V is 0.64 eV from CCSD(T) for e⁻ + RuOI2 → RuI2⁻ + O (and over 0.35 eV for 4 more thresholds), so the main value is unsure.", "CCSD(T) is unsure, since its triples move it by 1.20 eV for e⁻ + RuOI2 → RuI2 + O⁺ + 2 e⁻ (and over 0.6 eV for 8 more thresholds).", "The spin–orbit shift, which is only rough for a transition metal's ions, is 0.49 eV for e⁻ + RuOI2 → RuOI + I⁺ + 2 e⁻.", "The methods disagree on the spin of RuOI2: the triplet is lower in r²SCAN-D4, by up to 0.02 eV. The relaxed RuOI2 is taken as the singlet in every method.", "The methods disagree on the spin of RuI2⁺: the quartet is lower in ωB97M-V, by up to 0.16 eV. The relaxed RuI2⁺ is taken as the sextet in every method.", "The doublet of RuOI lies too close to its quartet to be sure of its spin.", "The methods disagree on the spin of RuOI⁺: the quintet is lower in r²SCAN-D4, by up to 0.09 eV. The relaxed RuOI⁺ is taken as the singlet in every method.", "In ωB97M-V, RuOI⁺ is a mixture of spins (⟨S²⟩ is 0.18, against 0.00 for a pure singlet), and no energy is corrected for that.", "In the reference determinant of B2GP-PLYP-D3(BJ), RuOI2⁺ at the neutral's structure is a mixture of spins (⟨S²⟩ is 0.91, against 0.75 for a pure doublet), which makes B2GP-PLYP-D3(BJ) less sure.", "In ωB97M-V, RuOI2 at the anion's structure is a mixture of spins (⟨S²⟩ is 0.37, against 0.00 for a pure singlet), and no energy is corrected for that."]}, "run_times": ["search over shapes, conformers and spins, with the learned potential OrbMol-v2, 2 runs (3 to 4 atoms): 11 to 23 s each on 4 vCPUs (AMD EPYC).", "ωB97X-D3(BJ) relaxations of a neutral species, with its vibrations, and its single points in four functionals and with spin–orbit coupling, and its ions at that structure, its Hartree–Fock orbitals and its dipole in small fields, in PySCF (4 atoms): 2,113 s on 8 vCPUs (AMD EPYC).", "CCSD(T) in a quadruple-zeta basis, in PySCF, 6 runs (4 atoms): 189 to 2,462 s each on 16 vCPUs (AMD EPYC, Intel Xeon).", "search over the ions' shapes, conformers and spins, with the learned potential OrbMol-v2, 3 runs (3 to 4 atoms): 26 to 37 s each on 4 vCPUs (AMD EPYC, Intel Xeon).", "ωB97X-D3(BJ) relaxations of a cation, with its vibrations, and its single points in four functionals and with spin–orbit coupling, in PySCF (4 atoms): 1,068 s on 8 vCPUs (AMD EPYC).", "ωB97X-D3(BJ) relaxations of an anion, with its vibrations, and its single points in four functionals and with spin–orbit coupling, in PySCF (4 atoms): 2,262 s on 8 vCPUs (AMD EPYC).", "ωB97X-D3(BJ) relaxations of a neutral species, with its vibrations, and its single points in four functionals and with spin–orbit coupling, and its ions at that structure, its Hartree–Fock orbitals and its dipole in small fields, in PySCF, 4 runs (1 to 3 atoms): 36 to 1,225 s each on 4 vCPUs (AMD EPYC).", "CCSD(T) in a quadruple-zeta basis, in PySCF, 12 runs (3 atoms): 264 to 672 s each on 8 vCPUs (AMD EPYC, Intel Xeon).", "ωB97X-D3(BJ) relaxations of a cation, with its vibrations, and its single points in four functionals and with spin–orbit coupling, in PySCF, 4 runs (1 to 3 atoms): 7 to 1,652 s each on 4 vCPUs (AMD EPYC, Intel Xeon).", "ωB97X-D3(BJ) relaxations of an anion, with its vibrations, and its single points in four functionals and with spin–orbit coupling, in PySCF, 4 runs (1 to 3 atoms): 10 to 1,251 s each on 4 vCPUs (AMD EPYC, Intel Xeon).", "CCSD(T) in a quadruple-zeta basis, in PySCF, 6 runs (1 atoms): 5 to 45 s each on 4 vCPUs (AMD EPYC).", "a repeat of a neutral's Hartree–Fock orbitals, in PySCF (4 atoms): 13 s on 16 vCPUs (AMD EPYC).", "a repeat of two charges' ωB97M-V single points, for the orbital between them, in PySCF (4 atoms): 86 s on 8 vCPUs (AMD EPYC)."]}